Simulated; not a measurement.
{"formula": "ZnF2", "space_group": "P4_2/mnm", "property": "the electronic and static permittivities, Born charges and optical vibrations at Γ", "method": {"name": "the dielectric response, starting from the crystal as relaxed in BLYP", "program": "our DFT code", "run_in": "BLYP", "as_run": ["Our DFT code calculated the response to a field and the vibrations at Γ by perturbation theory in BLYP, for the relaxed crystal."], "by_quantity": ["birefringence: BLYP, of the electrons alone, at long wavelengths; in size", "refractive index: BLYP, of the electrons alone, at long wavelengths"], "in_general": "Perturbation theory gives the electronic permittivity and, except in most magnets, the Born charges. Where it can't take the ground state's functional, another stands in. Harmonic vibrations give the ions' part. Against measurements, r²SCAN's electronic permittivity was typically 5% off (HSE06's 2%), at worst 31% high or 66% low, and the top frequency 3%. Across 120 crystals, r²SCAN's static permittivity was typically 4% off below 20, and 21% above. Our DFT code gives the electrons' response and force constants. A repeat uses VASP. Our own scripts take slopes where runs give only forces or Berry phases, impose symmetry and sum rules, find the modes, and apply Gonze and Lee's formulas."}, "notes": ["Our DFT code calculated the response to a field and the vibrations at Γ by perturbation theory in BLYP, for the relaxed crystal."], "values": {"electronic_permittivity": 2.55, "static_permittivity": 8.8, "refractive_index": 1.595, "birefringence": 0.037, "lowest_optical_vibration_at_Γ_in_cm⁻¹": 78, "highest_vibration_at_Γ_without_the_longitudinal_shift_in_cm⁻¹": 471, "highest_vibration_at_Γ_with_the_longitudinal_shift_in_cm⁻¹": 471}, "structure": {"cell": {"a": 4.842, "c": 3.198}, "sites": [["Zn", "2a", 0, 0, 0], ["F", "4f", 0.3045, 0.3045, 0]], "relaxed_in": "BLYP", "starting_structure": "a measured one from the Crystallography Open Database"}, "notes_on_the_results": {"notes": ["Electronic permittivity ε∞, with the ions held: 2.51 in the plane of a and b and 2.62 along c, with a mean of 2.55. Well below the gap and above the vibrations, the mean gives a refractive index of 1.595, and the birefringence is 0.037, with the higher index for a field along c.", "Born charges in e, as means over directions: Zn +2.33, F −1.16 (principal values −1.56, −1.23 and −0.70).", "Static permittivity, with the ions free and the cell held: 9.44 in the plane of a and b and 7.44 along c, with a mean of 8.78. Of the 6.23 that the ions add to the mean, 3.50 comes from the vibration at 162 cm⁻¹ (kinetic energy 72% F and 28% Zn), 1.61 from that at 262 cm⁻¹ (63% F and 37% Zn) and 0.92 from that at 333 cm⁻¹ (89% F and 11% Zn). The polar vibrations' mean frequency, weighted by what each adds and taken over inverse squares, is 192 cm⁻¹.", "Optical vibrations at Γ, without the longitudinal shift, in cm⁻¹: 78, 114, 162* (×2), 212 (×2), 220* (×2), 240, 262*, 295, 320, 333* (×2), 471. Those marked * are infrared-active. The lowest one's kinetic energy is 100% F, and the highest one's 100% F. With the field that a long polar wave brings, the polar vibrations reach 453 cm⁻¹ at most, so the highest frequency is still the 471 of one that isn't polar."]}, "run_times": {"this_calculation": ["Our DFT code, BLYP DFPT Γ-point phonons, permittivity and Born charges with their ground state (6 atoms, 175 k-points, 288-point k-mesh for the field's response in a reduced basis): 31 s on 4 vCPUs (Intel Xeon)."]}}